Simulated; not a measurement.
{"formula": "Pb0.75V0.25O", "space_group": "P4/nmm", "property": "random alloy", "of": {"alloy": "Pb1-xVxO", "x": 0.25}, "method": {"name": "r²SCAN+rVV10 on a special quasirandom cell of 64 atoms, at 0 K and without the entropy of mixing", "program": "The DFT code, and icet 4.0 for the arrangement", "known_error": "We have no test on such alloys, and in our tests on eight alloys of two metals, the mixing energy missed the measured or fitted one by 17 meV per atom on average, and by 48 in Cu–Au."}, "notes": ["The cell's spins were started in the antiferromagnetic order that was found for VO. No other start was tried, so a lower state may exist, and a real alloy's spins may be disordered. The mixing energy is taken from each end member's own lowest state, which for PbO has no moments.", "In our tests on metals, r²SCAN made strong magnets' moments 14% too large on average, and gave moments to many that have no magnetic order, which can also shift a mixing energy.", "Without a U, r²SCAN's gap in a compound with moments on an open d shell can be several times too narrow, or missing.", "The distances are means over each shared site's 4 nearest atoms.", "The formation energy is relative to fcc Pb, bcc V and O₂ molecules."], "caution": "Some of these results are doubtful; see the notes after them.", "structure": {"origin_choice": 2, "cell": {"a": 3.944, "c": 4.75}, "sites": [[{"Pb": 0.75, "V": 0.25}, "2c", 0.25, 0.25, 0.2174], ["O", "2a", 0.75, 0.25, 0]], "relaxed_in": "r²SCAN+rVV10", "starting_structure": "one between the relaxed PbO and VO, both begun in the structure of PbO, which is a measured one from the Crystallography Open Database"}, "values": {"mixing_energy_meV_per_atom": 32.8, "interaction_parameter_eV_per_shared_site": 0.35, "formation_energy_eV_per_atom": -1.382, "net_spin_moment_μB_per_atom": null, "mean_sizes_of_spin_moments_in_atomic_spheres_μB": {"V": 1.75}, "density_g_per_cm3": 8.28, "volume_Å3_per_atom": 18.46, "volume_above_vegards_law_percent": 3.4, "mean_nearest_neighbour_distances_Å": {"Pb–O": 2.34, "V–O": 1.99}}, "ground_state": {"method": "r²SCAN+rVV10", "program": "dft", "energy_above_hull_meV_per_atom": 332}, "notes_on_the_results": {"notes": ["The cell has no gap in r²SCAN+rVV10, so HSE06 wasn't run.", "By a learned potential, VO would distort in this structure and gain 103 meV per atom. Its energy and volume leave that out, while the alloy's cell was free to distort, so the mixing energy may be too low, and the departure from Vegard's law may be the distortion's.", "Among measured and predicted phases the hull is of Pb3V2O8 (C2) and Pb, and lies 299 meV per atom below the end members in this structure, from which the mixing energy is taken.", "The mixing energy takes the end members on the cell's own k-points, and would be 32.8 meV per atom with them on their usual meshes. In our tests on small cells of metals, the k-points left errors of up to 4 meV per atom in the mixing energy.", "The cell's net moment of 0.09 μB per atom doesn't count as a value, since it depends on how this one arrangement shares the atoms between the two directions of spin.", "Two V atoms in the cell lie only 2.80 Å apart, against 3.54 for the nearest two of Pb, so its values may be those of bonded pairs.", "The structure is the supercell's average, in PbO's symmetry, and the atoms lie up to 0.80 Å from its sites. A learned potential took the relaxation's first steps, and DFT finished it."]}, "run_times": {"this_property": ["r²SCAN+rVV10 single point, 2 runs (4 atoms): 2 s (72 k-points) and 3 s (96 k-points, spin-polarised) on 4 vCPUs (AMD EPYC).", "r²SCAN+rVV10 relaxation, 3 runs (4 atoms): from 3 s (108 k-points, 4 steps) to 4 s (490 k-points, 2 steps) on 4 vCPUs (AMD EPYC), summing to 11 s.", "r²SCAN+rVV10 single point with band energies, 2 runs (4 atoms, 108 k-points): 3 s (bands at 13 k-points) and 5 s (bands at 89 k-points) on 4 vCPUs (AMD EPYC).", "r²SCAN+rVV10+SOC single point with band energies (4 atoms, 72 k-points, bands at 13 k-points): 3 s on 4 vCPUs (AMD EPYC).", "The learned potential PET-OMat, first guess at the structure, which DFT may not use (4 atoms): 10 s on 4 vCPUs (AMD EPYC).", "r²SCAN+rVV10 single point, 34 runs: from 5 s (4 atoms, 384 k-points, light settings) to 19 s (4 atoms, 1,920 k-points) on 4 vCPUs (AMD EPYC), summing to 4.2 min.", "r²SCAN+rVV10 single point, 5 runs (spin-polarised): from 5 s (8 atoms, 800 k-points) to 14 min (64 atoms, 120 k-points) on 16 vCPUs (AMD EPYC), summing to 15 min.", "r²SCAN+rVV10 relaxation, 11 runs (spin-polarised): from 7 s (8 atoms, 392 k-points, 4 steps) to 5.4 min (64 atoms, 36 k-points, 3 steps) on 16 vCPUs (AMD EPYC), summing to 7.7 min.", "r²SCAN+rVV10 relaxation, 5 runs (4 atoms, spin-polarised): from 8 s (256 k-points, 2 steps) to 20 s (720 k-points, 7 steps) on 4 vCPUs (AMD EPYC), summing to 74 s.", "r²SCAN+rVV10 single point with band energies (8 atoms, 800 k-points, bands at 205 k-points, spin-polarised): 9 s on 16 vCPUs (AMD EPYC).", "The learned potential PET-OMat, relaxations of the shaken end members, with the choice of their supercell (64 atoms): 2.8 min on 4 vCPUs (AMD EPYC).", "icet and the learned potential PET-OMat, search for a special quasirandom structure, and its relaxation to start DFT from (64 atoms): 82 s on 4 vCPUs (AMD EPYC).", "r²SCAN+rVV10 relaxation, unconverged, 5 runs (64 atoms, 36 k-points, spin-polarised): from 12 min (6 steps) to 17 min (7 steps) on 16 vCPUs (AMD EPYC), summing to 69 min.", "Together these used 25 vCPU-hours.", "Of these, the runs added for a random alloy's supercell (methods run: r²SCAN+rVV10, a learned potential) used 25 vCPU-hours.", "A calculation may also rest on runs that weren't added for it.", "Its runs, timed or not, include those on its pure end members."]}}